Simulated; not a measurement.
{"formula": "Zn2VN3", "space_group": "Cmc2_1", "property": "band gap", "method": {"name": "HSE06, without phonons or spin–orbit coupling, but for the values that name the coupling", "program": "dft", "known_error": "In our tests on 150 semiconductors to which it gave 1 to 4 eV, HSE06 missed the measured gap by 0.3 eV on average, and was up to about 1 eV too narrow in ionic ones."}, "notes": ["HSE06's band edges were sought on its k-mesh, at points where the ground state's bands lie at or near their edges, and where its own levels pointed to a narrower gap. So a place that symmetry doesn't fix is usually taken from those bands, and is only rough.", "Coordinates of k are in the reciprocal axes of the conventional cell."], "values": {"band_gap_eV": 2.35, "gap_type": "indirect", "valence_top_at": "near k = (0, 0.62, 0)", "conduction_bottom_at": "zone-boundary point k = (1, 0, 0)", "least_direct_gap_eV": 2.53, "least_direct_gap_at": "zone-boundary point k = (1, 0, 0)", "band_gap_with_spin_orbit_eV": 2.34}, "measured": ["Measured on VZn2N3 (alloy, P63mc): band gap 2.15 eV (film, optical transmittance edge)."], "structure": {"cell": {"a": 9.475, "b": 5.555, "c": 5.225}, "sites": [["Zn", "8b", 0.1665, 0.1642, 0], ["V", "4a", 0, 0.337, 0.4885], ["N", "4a", 0, 0.3548, 0.8453], ["N", "8b", 0.1524, 0.1803, 0.3869]], "relaxed_in": "r²SCAN", "starting_structure": "a calculated one from the Materials Project"}, "ground_state": {"method": "r²SCAN", "program": "dft", "energy_above_hull_meV_per_atom": 0, "band_gap_eV": 1.47, "magnetic_order": "none"}, "notes_on_the_results": {"notes": ["The gap with spin–orbit coupling is HSE06's, less the 0.01 eV that the coupling takes from the gap in r²SCAN on this structure."]}, "run_times": {"this_property": ["HSE06 single point with band energies (12 atoms, 5×5×5 k-mesh, bands at 6 k-points): 33 s on 16 vCPUs (AMD EPYC 9R45).", "r²SCAN+SOC single point with band energies (12 atoms, 72 k-points, with a search for the band edges over many further k-points): 20 s on 16 vCPUs (AMD EPYC).", "Together these used 14 vCPU-minutes.", "Of these, the runs added for a study of the band edges with spin–orbit coupling (methods run: r²SCAN+SOC) used 5.3 vCPU-minutes.", "A calculation may also rest on runs that weren't added for it."]}}